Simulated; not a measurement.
{"material": "amorphous SiO₂/largely crystalline HfO₂ with an oxide layer of 50% Li and 50% Sc", "family": "dipole layers between amorphous silica and largely crystalline hafnia", "design": {"dopant": "Sc", "codopant": "Li", "share": 50}, "added_cations_1e14_per_cm2": {"Li": 3.63, "Sc": 3.63}, "method": "Learned potentials made this structure. NEP89 quenched the two films, and PET-MAD relaxed them, and then, with every mass set to 25 u, melted the middle of the stack at 5000 K, held it at 3200 K for 4.5 ps, cooled it to 1400 K in 9 ps and then to 100 K, and relaxed it. r²SCAN at 500 eV (PAW, Γ point, dipole correction) then relaxed it for up to 12 steps, towards 0.12 eV/Å. Atoms tagged 0 stayed where the potentials put them, and those tagged 2 moved as one body. The undoped stacks' and crystalline oxides' values were calculated beforehand in the DFT code, with the same PAW files. A threshold shift is the vacuum step of a blank, which is the same stack with a layer of HfO₂, less this stack's.", "check_against_measurements": "This method missed its check: for six elements, differences between mean shifts were 0.32 V off, where 0.25 was allowed and predicting no change gives 0.44. That supports a large change's direction, and not its size. The other quantities are unchecked. No measured shift was compared for Li. Measured with Sc alone, in other stacks: −0.05 V for a whole film of its oxide, with fixed charge taken out (Adachi et al., ECS Transactions 11(4), 157, 2007).", "limits": "There is no silicon channel, gate metal or fixed charge, and the layer was put at the interface by hand. The potentials have no explicit long-range electrostatics. PET-MAD's energies favour large dipoles more than r²SCAN's do, so it probably exaggerates differences between layers. The slab's free faces can set its gap. The melt's height is fixed by an assumed volume for each oxide, which the added thickness mostly repeats.", "note": "This is one small glass. Its step scatters from glass to glass by 0.6 to 1.2 V, depending on the layer, so only the mean of many is a prediction. A state's shares are as the DFT code divides it among the atoms, and another division would give other shares.", "zero_of_the_shifts": "The blank only adds HfO₂ to HfO₂, which should shift nothing, yet its vacuum step lies 0.26 ± 0.05 V from that of the stack with no layer, for an unknown cause. So the zero of these shifts is unsure by about that much, and those from the blank were mostly more negative than the measured ones.", "threshold_shift_of_all_cells_V": {"mean": -0.654, "standard_error": 0.082, "cells": 128, "mean_from_the_stack_with_no_layer": -0.389}, "r2SCAN": {"vacuum_step_hafnia_less_silica_eV": -0.964, "slab_gap_eV": 4.28, "highest_filled_state_shares": {"Si": 0.04, "O": 0.93, "Hf": 0.01, "Li": 0.01, "Sc": 0.0}, "lowest_empty_state_shares": {"Si": 0.03, "O": 0.43, "Hf": 0.41, "Li": 0.07, "Sc": 0.06}, "threshold_shift_V": -0.58, "largest_force_left_eV_per_angstrom": 0.247, "dopants": {"Li": {"effective_coordination_number": 3.04, "oxygen_bond_angstrom": 1.904, "share_of_its_oxygens_on_Si": 0.46, "share_of_its_oxygens_on_Hf": 0.85}, "Sc": {"effective_coordination_number": 4.35, "oxygen_bond_angstrom": 2.05, "share_of_its_oxygens_on_Si": 0.47, "share_of_its_oxygens_on_Hf": 0.59}}, "Si_O_Si_bridges": 41, "oxygens_on_one_Si": 14, "O_O_bonds": 0}, "structure_from_the_learned_potentials": {"cell_angstrom": [10.5, 10.5, 28.0], "elements": "Si O Si Si Si O O O O Si O O Si O O O O O Si O O Si O O Si Si O Si O Si O O O O Si O O Si O Si O O O Si Si O Si Si Si O Si O O O Si O O O O O O O O Si O O O O O Si O O Hf O Hf O O O O O O Hf O O O Hf Hf O Hf O O Hf Hf Hf O O Hf O Hf O O Hf Hf Hf O Hf O O O Hf O O Hf Hf Hf O O O O O O Hf O O Hf O O O O O O O O O O Hf O O Hf Hf O O O O O Li Li Sc O Li O Li Sc Sc O O O O Sc O", "tags": "0000100111000100000111001101100111011011100001101100001110011011110010002212121222122121222221112111211221222211221221211221112222211111121111111111111111111111", "positions_angstrom": [[8.664, 9.329, 6.208], [10.185, 8.838, 6.148], [7.684, 6.596, 6.062], [7.259, 2.282, 8.487], [8.608, 9.198, 11.4], [2.057, 10.131, 6.13], [5.978, 1.662, 7.694], [1.436, 7.371, 13.137], [2.449, 4.965, 15.103], [1.754, 1.777, 8.891], [9.453, 3.037, 5.215], [3.985, 9.291, 7.605], [4.941, 5.082, 6.235], [0.246, 1.121, 8.891], [10.035, 4.465, 7.464], [1.264, 8.725, 8.193], [8.048, 9.364, 7.729], [1.68, 3.224, 8.261], [7.469, 8.053, 8.528], [3.966, 0.935, 11.763], [3.3, 7.533, 9.359], [2.818, 7.962, 13.763], [6.226, 5.941, 5.718], [8.746, 0.332, 5.598], [5.464, 4.678, 9.317], [3.868, 5.096, 14.37], [8.416, 2.32, 7.372], [9.579, 1.249, 10.057], [4.406, 3.808, 10.163], [5.539, 1.998, 6.148], [4.389, 0.881, 5.878], [1.727, 3.794, 12.287], [0.883, 7.386, 10.536], [8.012, 1.448, 9.654], [3.386, 0.126, 6.919], [1.967, 2.22, 10.455], [0.582, 4.632, 9.976], [2.026, 5.938, 6.082], [9.578, 10.298, 10.756], [3.613, 9.958, 11.37], [6.802, 3.736, 9.026], [6.88, 1.986, 5.225], [7.811, 8.13, 5.46], [4.512, 8.522, 8.906], [0.859, 4.606, 8.378], [9.985, 2.487, 11.051], [9.955, 3.276, 15.698], [1.22, 8.806, 6.572], [0.856, 3.383, 11.028], [5.914, 5.964, 10.209], [9.922, 4.499, 5.835], [8.8, 5.603, 5.439], [1.813, 5.718, 7.683], [5.887, 7.891, 8.387], [0.251, 7.105, 12.039], [5.171, 5.239, 15.343], [7.402, 9.689, 12.306], [4.932, 5.23, 7.838], [3.539, 5.602, 5.616], [2.284, 9.68, 10.428], [10.289, 4.82, 15.23], [0.9, 5.006, 5.318], [4.847, 9.268, 10.365], [1.859, 8.297, 9.633], [7.839, 8.247, 10.143], [9.589, 8.238, 12.234], [4.967, 3.49, 5.924], [1.839, 7.519, 5.829], [2.5, 8.51, 15.231], [8.409, 1.913, 5.801], [7.998, 6.759, 7.676], [3.024, 1.074, 8.162], [6.263, 5.197, 21.259], [7.375, 3.447, 20.969], [4.771, 0.024, 18.701], [10.096, 10.445, 20.772], [6.659, 6.774, 12.817], [7.706, 1.698, 22.783], [8.32, 6.795, 17.226], [4.897, 1.695, 22.735], [10.095, 3.44, 20.767], [3.599, 10.444, 22.358], [2.962, 6.672, 17.599], [2.127, 10.444, 20.966], [7.377, 10.449, 20.97], [1.898, 8.529, 17.2], [1.012, 1.694, 21.248], [5.784, 7.45, 16.795], [1.013, 8.694, 21.251], [2.455, 8.696, 22.781], [2.454, 1.697, 22.774], [8.851, 3.445, 22.356], [1.013, 5.193, 21.249], [9.728, 3.374, 18.764], [6.117, 1.702, 19.146], [10.055, 5.745, 12.465], [6.264, 8.699, 21.257], [4.339, 3.946, 13.353], [9.746, 6.8, 18.715], [6.71, 1.836, 14.612], [4.847, 10.447, 20.775], [4.778, 7.069, 18.498], [1.755, 5.138, 17.055], [8.85, 10.447, 22.358], [7.708, 5.196, 22.785], [9.16, 6.526, 15.517], [10.149, 1.696, 22.728], [4.898, 5.196, 22.734], [2.126, 6.944, 20.967], [6.261, 1.698, 21.258], [5.596, 9.048, 14.456], [10.261, 2.061, 14.782], [3.6, 6.944, 22.359], [3.597, 3.444, 22.358], [10.153, 10.463, 18.653], [10.094, 6.944, 20.767], [4.897, 8.694, 22.731], [0.717, 1.708, 19.202], [2.454, 5.194, 22.78], [0.806, 8.599, 19.088], [3.621, 1.556, 18.459], [8.853, 6.945, 22.359], [7.707, 8.701, 22.785], [8.804, 1.562, 18.443], [4.764, 3.313, 18.614], [3.061, 3.953, 17.82], [4.846, 6.945, 20.774], [10.149, 5.193, 22.724], [4.846, 3.445, 20.776], [2.126, 3.446, 20.963], [10.149, 8.69, 22.727], [8.746, 5.045, 18.974], [8.245, 10.432, 16.12], [5.506, 5.247, 19.01], [0.423, 3.349, 17.086], [7.35, 8.802, 17.168], [0.763, 5.259, 18.99], [7.375, 6.948, 20.975], [6.62, 3.692, 15.237], [6.067, 7.163, 14.706], [0.731, 10.194, 16.991], [6.057, 8.634, 19.108], [7.69, 5.408, 14.718], [0.381, 6.96, 16.854], [3.928, 6.705, 13.799], [2.005, 2.202, 17.91], [0.902, 4.793, 13.642], [6.052, 7.55, 11.262], [5.876, 3.097, 16.946], [8.204, 5.65, 12.727], [8.412, 3.284, 16.341], [10.122, 0.421, 15.567], [7.263, 1.502, 17.154], [3.625, 2.938, 11.734], [7.942, 8.104, 15.083], [6.002, 10.401, 17.145], [8.796, 8.892, 18.564], [3.484, 8.935, 12.628], [7.04, 10.311, 14.288], [3.532, 9.008, 18.251]]}, "structure_after_r2SCAN": {"cell_angstrom": [10.5, 10.5, 28.0], "elements": "Si O Si Si Si O O O O Si O O Si O O O O O Si O O Si O O Si Si O Si O Si O O O O Si O O Si O Si O O O Si Si O Si Si Si O Si O O O Si O O O O O O O O Si O O O O O Si O O Hf O Hf O O O O O O Hf O O O Hf Hf O Hf O O Hf Hf Hf O O Hf O Hf O O Hf Hf Hf O Hf O O O Hf O O Hf Hf Hf O O O O O O Hf O O Hf O O O O O O O O O O Hf O O Hf Hf O O O O O Li Li Sc O Li O Li Sc Sc O O O O Sc O", "tags": "0000100111000100000111001101100111011011100001101100001110011011110010002212121222122121222221112111211221222211221221211221112222211111121111111111111111111111", "positions_angstrom": [[8.664, 9.329, 6.208], [10.185, 8.838, 6.148], [7.684, 6.596, 6.062], [7.259, 2.282, 8.487], [8.717, 9.032, 11.319], [2.057, 10.131, 6.13], [5.978, 1.662, 7.694], [1.858, 7.345, 12.968], [2.924, 4.536, 14.864], [1.7, 1.742, 8.807], [9.453, 3.037, 5.215], [3.985, 9.291, 7.605], [4.941, 5.082, 6.235], [0.183, 1.108, 8.796], [10.035, 4.465, 7.464], [1.264, 8.725, 8.193], [8.048, 9.364, 7.729], [1.68, 3.224, 8.261], [7.469, 8.053, 8.528], [3.9, 0.729, 11.87], [3.324, 7.499, 9.319], [3.363, 7.575, 13.577], [6.226, 5.941, 5.718], [8.746, 0.332, 5.598], [5.443, 4.683, 9.321], [4.307, 4.622, 14.064], [8.416, 2.32, 7.372], [9.546, 1.192, 10.007], [4.38, 3.677, 9.995], [5.539, 1.998, 6.148], [4.389, 0.881, 5.878], [1.811, 3.686, 12.159], [0.938, 7.206, 10.49], [7.978, 1.42, 9.648], [3.386, 0.126, 6.919], [1.907, 2.059, 10.387], [0.54, 4.554, 9.977], [2.026, 5.938, 6.082], [9.553, 10.239, 10.677], [3.717, 9.771, 11.346], [6.817, 3.75, 9.033], [6.88, 1.986, 5.225], [7.811, 8.13, 5.46], [4.512, 8.522, 8.906], [0.859, 4.606, 8.378], [9.969, 2.415, 11.026], [10.518, 2.595, 15.425], [1.22, 8.806, 6.572], [0.87, 3.262, 10.967], [5.743, 5.982, 10.255], [9.922, 4.499, 5.835], [8.8, 5.603, 5.439], [1.813, 5.718, 7.683], [5.887, 7.891, 8.387], [0.515, 7.136, 12.088], [5.664, 4.601, 14.972], [7.495, 9.332, 12.287], [4.932, 5.23, 7.838], [3.539, 5.602, 5.616], [2.29, 9.488, 10.563], [10.739, 4.144, 14.944], [0.9, 5.006, 5.318], [4.907, 9.363, 10.241], [1.878, 8.203, 9.616], [7.945, 8.118, 10.108], [9.864, 8.272, 12.174], [4.967, 3.49, 5.924], [1.839, 7.519, 5.829], [3.168, 7.995, 15.091], [8.409, 1.913, 5.801], [7.998, 6.759, 7.676], [3.024, 1.074, 8.162], [6.897, 4.476, 20.977], [8.008, 2.726, 20.687], [5.399, -0.697, 18.39], [10.73, 9.724, 20.489], [7.141, 6.316, 12.584], [8.339, 0.977, 22.501], [9.002, 6.193, 16.878], [5.53, 0.973, 22.453], [10.729, 2.719, 20.485], [4.232, 9.723, 22.076], [3.587, 5.96, 17.388], [2.76, 9.722, 20.684], [8.01, 9.728, 20.687], [2.503, 7.839, 17.016], [1.645, 0.973, 20.966], [6.403, 6.711, 16.601], [1.647, 7.973, 20.968], [3.088, 7.974, 22.498], [3.088, 0.976, 22.492], [9.484, 2.723, 22.074], [1.647, 4.472, 20.967], [10.367, 2.71, 18.492], [6.732, 0.961, 18.841], [10.336, 5.889, 12.877], [6.898, 7.977, 20.975], [4.604, 3.505, 12.991], [10.37, 6.129, 18.411], [7.263, 1.164, 14.545], [5.481, 9.726, 20.493], [5.374, 6.352, 18.273], [2.364, 4.457, 16.855], [9.484, 9.726, 22.076], [8.341, 4.474, 22.503], [9.758, 5.919, 15.067], [10.782, 0.974, 22.445], [5.531, 4.475, 22.451], [2.759, 6.223, 20.685], [6.894, 0.976, 20.976], [5.938, 8.301, 14.181], [10.788, 1.368, 14.513], [4.233, 6.222, 22.077], [4.23, 2.723, 22.076], [10.707, 9.796, 18.361], [10.727, 6.222, 20.485], [5.531, 7.973, 22.448], [1.345, 0.987, 18.905], [3.088, 4.473, 22.497], [1.429, 7.883, 18.823], [4.229, 0.817, 18.184], [9.487, 6.224, 22.076], [8.341, 7.98, 22.502], [9.398, 0.926, 18.266], [5.33, 2.595, 18.372], [3.683, 3.209, 17.47], [5.48, 6.224, 20.492], [10.782, 4.471, 22.442], [5.48, 2.724, 20.493], [2.76, 2.725, 20.68], [10.783, 7.969, 22.444], [9.372, 4.376, 18.657], [8.96, 9.73, 16.141], [6.093, 4.522, 18.758], [1.024, 2.675, 16.772], [7.997, 8.058, 17.046], [1.395, 4.53, 18.732], [8.009, 6.227, 20.692], [7.201, 3.048, 15.064], [6.608, 6.499, 14.53], [1.35, 9.509, 16.756], [6.702, 7.953, 18.827], [8.199, 4.81, 14.476], [1.03, 6.277, 16.563], [4.334, 6.209, 13.449], [2.612, 1.423, 17.556], [1.436, 4.6, 13.617], [6.082, 7.44, 11.546], [6.484, 2.488, 16.752], [8.563, 5.186, 12.484], [8.993, 2.608, 16.112], [10.739, -0.282, 15.303], [7.87, 0.836, 16.96], [3.65, 2.693, 11.512], [8.375, 7.555, 14.865], [6.578, 9.682, 16.741], [9.428, 8.129, 18.451], [4.028, 8.538, 12.409], [7.386, 9.605, 14.364], [4.157, 8.273, 18.071]]}, "run_times": ["melt and quench of 2 cells with the learned potential PET-MAD, 64 runs (160 atoms): 2,253 to 5,041 s each on 4 vCPUs (AMD EPYC, Intel Xeon).", "r²SCAN relaxation, 128 runs (160 atoms): 98 to 742 s each on 16 vCPUs (AMD EPYC, Intel Xeon).", "HSE06 single point, 4 runs (160 atoms): 437 to 565 s each on 16 vCPUs (AMD EPYC)."]}